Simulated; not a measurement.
{"material": "GaN, as a (0001) film at +1% biaxial strain", "series": ["Wurtzites, in a cell of 48 formula units, as a film at +1% strain: the host changes", "GaN, in a cell of 48 formula units, as a film: the strain changes"], "method": "Plane-wave PAW DFT in our DFT code, with static nuclei, in a neutral periodic cell of 48 formula units, Ga48N48. Structures were searched with the learned potential PET-MAD, which also proposed the steps, and relaxed on r²SCAN+rVV10's forces at the k-point (¼, ¼, ¼). Values in r²SCAN, PBEsol and LDA are each relaxed again in that functional, on its own lattice, and HSE06's are single points on the r²SCAN+rVV10 structures. Energies, gaps and charges are taken on four k-points that include Γ, after a search for lower electronic states, which also tries spin in the main method, and in the others if the gap is narrow. A gap is between the last filled and the first empty level there, a defect's included. The smooth cutoff is centred at 570 eV, or 510 eV in HSE06. The film is a bulk cell with no surfaces, whose plane is held at this strain from the same composition's stress-free wurtzite phase (positive is tensile). Its height is free. The RPA (with screening to 400 eV) is a single point on r²SCAN's orbitals, with the r²SCAN+rVV10 structures folded back to their small cells (8×8×5 k-points for 4 atoms). Coordinations are Hoppe's effective ones, with their weighted bond lengths. Uniform reversal is a climbing elastic band on which the columns of atoms along c are held in step. The atoms are otherwise free. A barrier is its top over the starting state. That top wasn't tested for a second unstable direction, so a lower way may lie beside it. The polarisation is half the charge that a reversal moves along c, by Berry phases. Those phases, and the images' and the reversed state's energies, are at (¼, ¼, ¼). The steepest slope is the field along c at which the band's own path would run downhill throughout. Nothing is relaxed in a field, so it only estimates the intrinsic coercive field. Real films switch by nuclei and moving walls, at lower fields. The free path holds no atoms, and its barrier depends on the cell's size. It was searched with PET-MAD, on which its way between the saddles rests. The other methods have only the saddle that is highest in the main one.", "known_errors": ["The checks against measurements give mean differences, for r²SCAN+rVV10 unless another method is named. Our marks were set beforehand. A value's is in brackets, and changes between compositions or stresses have to be within 50% of their size, with 80% going the right way.", "The polarisation, against the remanent one of AlScN, AlBN, AlYN, AlGdN, GaScN and ZnMgO films: 7% off on 15 values (mark 10%); the changes are 37% off; 6 of 6 go the right way. This met our marks.", "The steepest slope of a uniform reversal's energy against its polarisation, in stress-free cells, against alloy films' coercive fields: 4.0 times as large on 9 values (mark 50%). This missed our marks. In clamped AlScN it's 6 times. Films switch by nuclei and moving walls.", "That slope's relative changes, against those of coercive fields: the changes are 39% off; 12 of 14 go the right way. This met our marks.", "Barriers have no measured values. Other dopants weren't checked, nor the effects of vacancies.", "VASP's r²SCAN+rVV10 differs by 1% on 6 barriers (of 228 meV per formula unit on average).", "In undoped crystals, on 24 barriers (of 409 meV per formula unit on average), the differences from the RPA are 3% for r²SCAN+rVV10, 4% for r²SCAN, 8% for PBEsol, 4% for LDA and 2% for HSE06.", "The free path is searched twice, the second time harder, and the lower sound one is kept. ", "Our DFT code warns that the Berry phases' mesh is coarse, but 2×2×4 k-points changed 7 polarisations by 0.2% at most.", "Another quasi-random arrangement of the dopants changed 12 uniform barriers by 4% on average, and 19 meV per formula unit at most."], "starting_state": {"r²SCAN+rVV10": {"a_A": 3.209, "c_A": 5.149, "c_over_a": 1.605, "mean_u": 0.3792, "least_and_most_buckling_of_a_column_A": [0.62, 0.62], "volume_per_cation_site_A3": 22.95, "by_element": {"Ga": {"coordination": 4.0, "bond_A": 1.954, "bader_charge_e": 1.67}, "N": {"coordination": 4.0, "bond_A": 1.954, "bader_charge_e": -1.67}}, "mean_stress_in_the_plane_GPa": 4.3}, "gap_eV": {"r²SCAN+rVV10": 2.26, "HSE06": 3.15}}, "uniform_reversal": {"by the layered hexagonal structure": {"motion": "Each buckled layer flattens, and buckles the other way.", "barrier_meV_per_formula_unit": {"r²SCAN+rVV10": 534.7, "r²SCAN": 530.5, "PBEsol": 509.9, "LDA": 534.3, "HSE06": 536.4, "RPA@r²SCAN": 544.1}, "polarisation_uC_per_cm2": {"r²SCAN+rVV10": 130.3, "r²SCAN": 129.8, "PBEsol": 129.9, "LDA": 132.6}, "steepest_slope_as_a_field_there_and_back_MV_per_cm": {"r²SCAN+rVV10": [43.3, 43.3], "r²SCAN": [43.3, 43.2], "PBEsol": [41.3, 41.3], "LDA": [43.7, 43.6]}, "reversed_state's_energy_meV_per_formula_unit": {"r²SCAN+rVV10": 0.0, "r²SCAN": 0.0, "PBEsol": 0.0, "LDA": 0.0}, "r²SCAN+rVV10": {"anions'_mean_travel_against_the_cations_A": 1.244, "effective_charge_of_an_anion_over_that_travel_e": -3.0, "images": {"charge_switched_uC_per_cm2": [0.0, 5.1, 19.2, 41.5, 66.8, 96.7, 130.3, 161.5, 189.5, 214.4, 237.4, 254.5, 260.7], "energy_meV_per_formula_unit": [0.0, 9.6, 59.3, 180.5, 334.4, 475.8, 535.4, 484.2, 359.1, 210.1, 78.5, 12.6, 0.0], "largest_force_left_eV_per_A": 0.06}}, "top": {"r²SCAN+rVV10": {"a_A": 3.209, "c_A": 4.949, "c_over_a": 1.542, "mean_u": 0.5, "least_and_most_buckling_of_a_column_A": [0.0, 0.0], "volume_per_cation_site_A3": 22.06, "by_element": {"Ga": {"coordination": 3.1, "bond_A": 1.857, "bader_charge_e": 1.71}, "N": {"coordination": 3.1, "bond_A": 1.857, "bader_charge_e": -1.71}}, "mean_stress_in_the_plane_GPa": -13.8}, "gap_eV": {"r²SCAN+rVV10": 2.26, "HSE06": 3.11}}}}, "lowest_free_path_found": {"search": "PET-MAD relaxed 10 paths, towards 1 reversed state. The one that was kept, by its r²SCAN+rVV10 top, began as the route by the layered hexagonal structure, taken by single columns. It has 22 high summits in PET-MAD, of which r²SCAN+rVV10 refined 1.", "barrier_meV_per_formula_unit": {"r²SCAN+rVV10": 121.4, "r²SCAN": 115.4, "PBEsol": 113.9, "LDA": 121.6, "HSE06": 113.6}, "r²SCAN+rVV10": {"barrier_eV_per_cell": 5.83, "barrier_over_the_lowest_uniform_one": 0.23, "columns_at_the_top": {"under a fifth of the way": 18, "on their way": 1, "over four fifths of the way": 5}}, "top": {"r²SCAN+rVV10": {"a_A": 3.209, "c_A": 5.231, "c_over_a": 1.63, "mean_u": 0.4338, "least_and_most_buckling_of_a_column_A": [-0.64, 0.66], "volume_per_cation_site_A3": 23.32, "by_element": {"Ga": {"coordination": 3.9, "bond_A": 1.945, "bader_charge_e": 1.67}, "N": {"coordination": 3.9, "bond_A": 1.945, "bader_charge_e": -1.67}}, "mean_stress_in_the_plane_GPa": 2.0}, "gap_eV": {"r²SCAN+rVV10": 2.14, "HSE06": 3.02}}}, "changes": {"from": "GaN, as a (0001) film at 0% biaxial strain", "the barrier to uniform reversal by the layered hexagonal structure, in meV per formula unit": {"r²SCAN+rVV10": -51.6, "r²SCAN": -46.8, "PBEsol": -49.1, "LDA": -53.1, "HSE06": -47.7, "RPA@r²SCAN": -53.6, "methods_agree_on_the_sign": "yes"}, "the barrier on the lowest free path found, in meV per formula unit": {"r²SCAN+rVV10": -6.6, "r²SCAN": -6.0, "PBEsol": -6.2, "LDA": -6.8, "HSE06": -5.9, "methods_agree_on_the_sign": "yes"}, "the polarisation that reverses by the layered hexagonal structure, in μC/cm²": {"r²SCAN+rVV10": -3.9, "r²SCAN": -3.8, "PBEsol": -3.7, "LDA": -4.0, "methods_agree_on_the_sign": "yes"}}, "r²SCAN+rVV10_structure_at_the_top_by_the_layered_hexagonal_structure": {"cell_A": [[9.626, 0.0, 0.0], [0.0, 11.115, 0.0], [0.0, 0.0, 9.898]], "fractional_positions": {"Ga": "0.0000 0.0000 0.9698; 0.1667 0.2500 0.9698; 0.0000 0.1667 0.2198; 0.1666 0.4167 0.2198; 0.0000 0.0000 0.4698; 0.1667 0.2500 0.4698; 0.0000 0.1667 0.7198; 0.1666 0.4167 0.7198; 0.0000 0.5000 0.9698; 0.1667 0.7500 0.9698; 0.0000 0.6667 0.2198; 0.1666 0.9167 0.2198; 0.0000 0.5000 0.4698; 0.1667 0.7500 0.4698; 0.0000 0.6667 0.7198; 0.1666 0.9167 0.7198; 0.3334 0.0000 0.9698; 0.5000 0.2500 0.9698; 0.3333 0.1667 0.2198; 0.5000 0.4167 0.2198; 0.3334 0.0000 0.4698; 0.5000 0.2500 0.4698; 0.3333 0.1667 0.7198; 0.5000 0.4167 0.7198; 0.3334 0.5000 0.9698; 0.5000 0.7500 0.9698; 0.3333 0.6667 0.2198; 0.5000 0.9167 0.2198; 0.3334 0.5000 0.4698; 0.5000 0.7500 0.4698; 0.3333 0.6667 0.7198; 0.5000 0.9167 0.7198; 0.6667 0.0000 0.9698; 0.8334 0.2500 0.9698; 0.6666 0.1667 0.2198; 0.8333 0.4167 0.2198; 0.6667 0.0000 0.4698; 0.8334 0.2500 0.4698; 0.6666 0.1667 0.7198; 0.8333 0.4167 0.7198; 0.6667 0.5000 0.9698; 0.8334 0.7500 0.9698; 0.6666 0.6667 0.2198; 0.8333 0.9167 0.2198; 0.6667 0.5000 0.4698; 0.8334 0.7500 0.4698; 0.6666 0.6667 0.7198; 0.8333 0.9167 0.7198", "N": "0.0000 0.0000 0.2198; 0.1667 0.2500 0.2198; 0.0000 0.1667 0.4698; 0.1666 0.4167 0.4698; 0.0000 0.0000 0.7198; 0.1667 0.2500 0.7198; 0.0000 0.1667 0.9698; 0.1666 0.4167 0.9698; 0.0000 0.5000 0.2198; 0.1667 0.7500 0.2198; 0.0000 0.6667 0.4698; 0.1666 0.9167 0.4698; 0.0000 0.5000 0.7198; 0.1667 0.7500 0.7198; 0.0000 0.6667 0.9698; 0.1666 0.9167 0.9698; 0.3333 0.0000 0.2198; 0.5000 0.2500 0.2198; 0.3333 0.1667 0.4698; 0.5000 0.4167 0.4698; 0.3333 0.0000 0.7198; 0.5000 0.2500 0.7198; 0.3333 0.1667 0.9698; 0.5000 0.4167 0.9698; 0.3333 0.5000 0.2198; 0.5000 0.7500 0.2198; 0.3333 0.6667 0.4698; 0.5000 0.9167 0.4698; 0.3333 0.5000 0.7198; 0.5000 0.7500 0.7198; 0.3333 0.6667 0.9698; 0.5000 0.9167 0.9698; 0.6667 0.0000 0.2198; 0.8333 0.2500 0.2198; 0.6666 0.1667 0.4698; 0.8333 0.4167 0.4698; 0.6667 0.0000 0.7198; 0.8333 0.2500 0.7198; 0.6666 0.1667 0.9698; 0.8333 0.4167 0.9698; 0.6667 0.5000 0.2198; 0.8333 0.7500 0.2198; 0.6666 0.6667 0.4698; 0.8333 0.9167 0.4698; 0.6667 0.5000 0.7198; 0.8333 0.7500 0.7198; 0.6666 0.6667 0.9698; 0.8333 0.9167 0.9698"}}, "run_times": ["one route's r²SCAN+rVV10 relaxations and elastic bands in our DFT code, with starts and steps from PET-MAD (96 atoms): 641 s on 4 vCPUs (AMD EPYC).", "a search for paths with PET-MAD, and its r²SCAN+rVV10 saddles in our DFT code (96 atoms): 2,651 s on 8 vCPUs (AMD EPYC).", "a search for paths with PET-MAD, and its r²SCAN+rVV10 saddles in our DFT code (96 atoms): 3,852 s on 16 vCPUs (AMD EPYC).", "r²SCAN+rVV10 single points in our DFT code, with a search for lower electronic states and Bader charges (96 atoms): 249 s on 8 vCPUs (AMD EPYC).", "the phases, bands and saddle relaxed again in r²SCAN, in our DFT code, with steps from PET-MAD (96 atoms): 638 s on 4 vCPUs (AMD EPYC).", "r²SCAN single points in our DFT code, with a search for lower electronic states (96 atoms): 56 s on 8 vCPUs (AMD EPYC).", "the phases, bands and saddle relaxed again in PBEsol, in our DFT code, with steps from PET-MAD (96 atoms): 441 s on 4 vCPUs (AMD EPYC).", "PBEsol single points in our DFT code, with a search for lower electronic states (96 atoms): 48 s on 8 vCPUs (AMD EPYC).", "the phases, bands and saddle relaxed again in LDA, in our DFT code, with steps from PET-MAD (96 atoms): 285 s on 4 vCPUs (AMD EPYC).", "LDA single points in our DFT code, with a search for lower electronic states (96 atoms): 46 s on 8 vCPUs (AMD EPYC).", "HSE06 single points in our DFT code, with a search for lower electronic states (96 atoms): 31 s on one H200.", "single point with r²SCAN, then the RPA, in our DFT code, 3 runs (4 atoms): 14 to 19 s each on one H200.", "r²SCAN+rVV10 single points in our DFT code, with a search for lower electronic states and Berry phases (96 atoms): 133 s on 8 vCPUs (AMD EPYC).", "r²SCAN single points in our DFT code, with a search for lower electronic states and Berry phases (96 atoms): 163 s on 8 vCPUs (AMD EPYC).", "PBEsol single points in our DFT code, with a search for lower electronic states and Berry phases (96 atoms): 92 s on 8 vCPUs (AMD EPYC).", "LDA single points in our DFT code, with a search for lower electronic states and Berry phases (96 atoms): 91 s on 8 vCPUs (AMD EPYC)."]}